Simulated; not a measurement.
{"series": "dissociative adsorption, as the face changes (reaction: SiH₄(g) → SiH₃* + H*; crystal: 4H-SiC; cover of the other sites: H; site: an atom of a step's edge and the lower terrace's nearest)", "what_changes": "the face", "about": "These values are gathered from the members' own records, and the series may have further members that aren't given here. A pair of members is compared in the methods that have both. The methods disagree on it if two put it in opposite orders, each by more than any stated margin, and it's otherwise too close to tell if one is within that margin. Signs are counted likewise. A percentage is null where the mean size is within the margin. Agreement between methods doesn't show that they're right.", "quantities": [{"quantity": "the adsorption energy, in eV", "methods_and_checks": ["Plane-wave PAW DFT on slabs in the DFT code, with no zero-point terms. A learned potential proposed the structures, r²SCAN+rVV10 converged them, and any other method is a single point on those. This sort of step missed our check against measurements. Against 3 measured activation energies of hydrides' and HCl's sticking on Si(001) and Ge(001), with zero-point terms added and the lowest of our mechanisms for each, r²SCAN+rVV10 was off by 0.33 eV on average (98% of their mean size), and too low in each. On the same structures the error was 0.26 eV (77%) in HSE06-D3(BJ), 0.21 eV (62%) in rev-vdW-DF2, 0.19 eV (57%) in RPBE. An apparent activation energy of sticking is only a rough measure of the saddle's energy from the gas. RPBE has no dispersion term, so can put a state that dispersion binds, as it does a large adsorbed molecule, far too high. The methods' agreement is therefore also counted without it."], "members": [{"member": "(000-1) with bilayer steps, at an atom of a step's edge and the lower terrace's nearest (bare Si and bare C)", "r²SCAN+rVV10": -0.24, "HSE06-D3(BJ)": -0.36, "rev-vdW-DF2": -0.24, "RPBE": 0.11}, {"member": "(0001) with bilayer steps, at an atom of a step's edge and the lower terrace's nearest (bare C and bare Si)", "r²SCAN+rVV10": -0.21, "HSE06-D3(BJ)": -0.33, "rev-vdW-DF2": -0.23, "RPBE": 0.13}], "agreement": {"margin": 0.03, "all methods but RPBE": {"on_each_member's_sign": {"agree": 2, "disagree": 0}, "on_each_pair's_order": {"agree": 0, "disagree": 0, "too_close_to_tell": 1}}, "all methods": {"on_each_member's_sign": {"agree": 0, "disagree": 2}, "on_each_pair's_order": {"agree": 0, "disagree": 0, "too_close_to_tell": 1}}, "HSE06-D3(BJ) against r²SCAN+rVV10": {"on_each_member's_sign": {"agree": 2, "disagree": 0}, "on_each_pair's_order": {"agree": 0, "disagree": 0, "too_close_to_tell": 1}, "mean_difference": -0.12, "mean_absolute_difference_as_percent_of_the_mean_size": 53.3, "mean_absolute_difference_in_changes_between_members_as_percent_of_their_mean_size": null}, "rev-vdW-DF2 against r²SCAN+rVV10": {"on_each_member's_sign": {"agree": 2, "disagree": 0}, "on_each_pair's_order": {"agree": 0, "disagree": 0, "too_close_to_tell": 1}, "mean_difference": -0.01, "mean_absolute_difference_as_percent_of_the_mean_size": 4.4, "mean_absolute_difference_in_changes_between_members_as_percent_of_their_mean_size": null}, "RPBE against r²SCAN+rVV10": {"on_each_member's_sign": {"agree": 0, "disagree": 2}, "on_each_pair's_order": {"agree": 0, "disagree": 0, "too_close_to_tell": 1}, "mean_difference": 0.345, "mean_absolute_difference_as_percent_of_the_mean_size": 153.3, "mean_absolute_difference_in_changes_between_members_as_percent_of_their_mean_size": null}}}, {"quantity": "the reaction energy, in eV", "methods_and_checks": ["Plane-wave PAW DFT on slabs in the DFT code, with no zero-point terms. A learned potential proposed the structures, r²SCAN+rVV10 converged them, and any other method is a single point on those. This sort of step missed our check against measurements. Against 3 measured activation energies of hydrides' and HCl's sticking on Si(001) and Ge(001), with zero-point terms added and the lowest of our mechanisms for each, r²SCAN+rVV10 was off by 0.33 eV on average (98% of their mean size), and too low in each. On the same structures the error was 0.26 eV (77%) in HSE06-D3(BJ), 0.21 eV (62%) in rev-vdW-DF2, 0.19 eV (57%) in RPBE. An apparent activation energy of sticking is only a rough measure of the saddle's energy from the gas. RPBE has no dispersion term, so can put a state that dispersion binds, as it does a large adsorbed molecule, far too high. The methods' agreement is therefore also counted without it."], "members": [{"member": "(000-1) with bilayer steps, at an atom of a step's edge and the lower terrace's nearest (bare Si and bare C)", "r²SCAN+rVV10": -3.38, "HSE06-D3(BJ)": -3.78, "rev-vdW-DF2": -3.35, "RPBE": -2.75}, {"member": "(0001) with bilayer steps, at an atom of a step's edge and the lower terrace's nearest (bare C and bare Si)", "r²SCAN+rVV10": -3.27, "HSE06-D3(BJ)": -3.68, "rev-vdW-DF2": -3.24, "RPBE": -2.48}], "agreement": {"margin": 0.03, "all methods but RPBE": {"on_each_member's_sign": {"agree": 2, "disagree": 0}, "on_each_pair's_order": {"agree": 1, "disagree": 0}}, "all methods": {"on_each_member's_sign": {"agree": 2, "disagree": 0}, "on_each_pair's_order": {"agree": 1, "disagree": 0}}, "HSE06-D3(BJ) against r²SCAN+rVV10": {"on_each_member's_sign": {"agree": 2, "disagree": 0}, "on_each_pair's_order": {"agree": 1, "disagree": 0}, "mean_difference": -0.405, "mean_absolute_difference_as_percent_of_the_mean_size": 12.2, "mean_absolute_difference_in_changes_between_members_as_percent_of_their_mean_size": 9.1}, "rev-vdW-DF2 against r²SCAN+rVV10": {"on_each_member's_sign": {"agree": 2, "disagree": 0}, "on_each_pair's_order": {"agree": 1, "disagree": 0}, "mean_difference": 0.03, "mean_absolute_difference_as_percent_of_the_mean_size": 0.9, "mean_absolute_difference_in_changes_between_members_as_percent_of_their_mean_size": 0.0}, "RPBE against r²SCAN+rVV10": {"on_each_member's_sign": {"agree": 2, "disagree": 0}, "on_each_pair's_order": {"agree": 1, "disagree": 0}, "mean_difference": 0.71, "mean_absolute_difference_as_percent_of_the_mean_size": 21.4, "mean_absolute_difference_in_changes_between_members_as_percent_of_their_mean_size": 145.5}}}]}